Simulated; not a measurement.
{"formula": "Sc3VO6", "space_group": "R-3", "property": "orbital make-up of the electronic states", "method": {"name": "r²SCAN+U (U = 1 eV on V), with Löwdin's projections of the states", "program": "our DFT code", "known_error": "In our tests on eleven compounds of Cr to Ni, VASP's U, which acts on other orbitals than our DFT code's, gave the d states 1 to 9 points more of the valence edge, in one made the lowest empty state another band's, and moved the d states' centre up by up to 0.4 eV and the anion's p down by up to 0.6 in the five where those were compared, while another choice of orbitals often changes a share by 10 to 60% of itself."}, "notes": ["Our DFT code projects the states on free atoms' orbitals, made orthogonal by Löwdin's method, and our own script averages over energy, so counts and shares are approximate.", "A shell's centre is the mean energy of the middle 80% of its filled states, over all its element's atoms, and its marks are the means around their 10% and 90% points. Its count includes its share of the bonds, so a formally empty shell has one too.", "What a shell has below the lowest energy that is counted, as in the 2s bands of N, O and F, is left out, so its count can be short.", "Energies are from the valence-band top, and states are counted down to −12 eV. A shell may have gaps between its marks, so its centre is a mean and needn't be a level. Weight in a distant band can pull a mark far out, and the centre too.", "The U lowers the filled states of the shell that it acts on and raises the empty ones, so these figures depend on its size.", "The shares of the highest filled and the lowest empty state are means over any states that are degenerate with them. Those within 0.3 eV can differ, since a flatter band nearby can outweigh that state.", "The rest of the states lies in shells that aren't named, such as most elements' outer s, or in no orbital, as between the atoms. Most metals' empty p shells aren't projected on, so their neighbours' counts and shares take in part of that weight.", "The d shell of Sc is wide enough to take in part of the neighbours' states, so its weight in the filled states can be too high.", "The remaining notes are on the crystal's structure and ground state.", "In our tests on oxides, the gap in r²SCAN with a U missed measured ones by 0.5 eV on average, and was about as often too wide as too narrow.", "r²SCAN+U can choose the wrong magnetic order, or give one to a crystal that really has none."], "caution": "The crystal's structure or ground state is in some doubt; see the notes after the results.", "values": {"filled_shells": {"Sc 3d": {"electrons_per_atom": 1.2, "centre_eV": -4.62, "lower_mark_eV": -5.9, "upper_mark_eV": -3.1}, "V 3d": {"electrons_per_atom": 3.1, "centre_eV": -2.55, "lower_mark_eV": -5.7, "upper_mark_eV": -0.1}, "O 2p": {"electrons_per_atom": 5.0, "centre_eV": -4.2, "lower_mark_eV": -5.7, "upper_mark_eV": -2.8}}, "shares_within_0.3_eV_of_the_valence_band_top_percent": {"V 3d": 74, "O 2p": 20, "Sc 3d": 4, "the rest": 2}, "shares_within_0.3_eV_of_the_conduction_band_bottom_percent": {"V 3d": 85, "O 2p": 8, "Sc 3d": 5, "the rest": 2}, "shares_of_the_highest_filled_state_percent": {"V 3d": 73, "O 2p": 22, "Sc 3d": 4, "the rest": 1}, "shares_of_the_lowest_empty_state_percent": {"V 3d": 86, "O 2p": 7, "Sc 3d": 5, "the rest": 2}, "other_spins_edge_below_the_valence_band_top_eV": 2.37, "other_spins_edge_above_the_conduction_band_bottom_eV": 1.02, "top_and_bottom_have_opposite_spins": false}, "structure": {"cell": {"a": 8.817, "c": 10.244}, "sites": [["Sc", "18f", 0.0427, 0.2678, 0.2046], ["V", "3a", 0, 0, 0], ["V", "3b", 0, 0, 0.5], ["O", "18f", 0.0243, 0.2101, 0.4002], ["O", "18f", 0.027, 0.1873, 0.8768]], "relaxed_in": "r²SCAN+U (U = 1 eV on V)", "starting_structure": "a calculated one from the Alexandria database"}, "ground_state": {"method": "r²SCAN+U", "program": "our DFT code", "energy_above_hull_meV_per_atom": 3, "magnetic_order": "ferromagnetic", "kind_of_order_is_decided_in_this_method": false}, "notes_on_the_results": {"notes": ["The remaining notes are on the crystal's structure and ground state.", "The magnetic order is undecided, since the lowest states are too close to rank with confidence.", "The gap depends on the order: in r²SCAN+U and on the same k-points, another state, with opposed spins and no net moment, has a gap that is 0.17 eV wider.", "The electrons with a U may settle in several states, and this is the lowest that a search found in this cell."]}, "run_times": {"this_property": ["Our DFT code, r²SCAN+U single point with density of states (20 atoms, 4×4×4 k-mesh, 9×9×9 k-mesh for the density of states, spin-polarised): 24 s on 16 vCPUs (AMD EPYC)."]}}